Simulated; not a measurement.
{"formula": "La2In3", "space_group": "P4/mbm", "property": "optical response and colour of a metal", "method": {"name": "r²SCAN", "program": "dft", "known_error": "In our tests on 21 metals, its reflectance near 633 nm missed the measured one by 4 percentage points in the median, but by 19 to 28 in copper, TiN and AuAl₂, and in an earlier test by 38 in VN."}, "notes": ["The spectrum is that of independent particles, without local fields or spin–orbit coupling. The free electrons' damping isn't calculated, but taken as 0.1 eV. The transitions between bands are smeared by 0.1 eV, and their lifetimes, which would smooth peaks and dips, are left out.", "A reflectance is a flat surface's at normal incidence, and the colour is that of its mirror reflection in daylight. They and ε are means over polarisations. The film is free-standing and has that mean ε, and the sunlight is AM1.5G. The sphere is far smaller than the wavelength, and a value for a range is a mean over photon energy.", "r²SCAN misplaces the f levels of La, so the transitions from or to them are unreliable.", "The lowest plasmon is taken as the first energy at which ε₁ rises through zero with an ε₂ under 2, or under 5 if that zero is sharp. The strongest peak of energy loss can lie far higher. Over 8 eV ε₁ often grazes zero, so the plasmon can be many eV wide, and another zero could have counted. Its energy hasn't been tested against measurement."], "values": {"unscreened_plasma_energy_of_free_electrons_eV": 2.74, "polarisation_of_plasmon_and_onset": "none, as they are those of the mean ε", "lowest_plasmon_eV": 11.54, "interband_onset_eV": null, "reflectance_percent": {"450 nm": 55, "550 nm": 55, "633 nm": 59, "650 nm": 59}, "permittivity_at_633_nm": {"ε1": -4.7, "ε2": 24}, "interband_ε2": {"0.5 eV": 30, "0.75 eV": 40, "1 eV": 40, "1.25 eV": 34, "1.5 eV": 28, "2 eV": 23, "3 eV": 11, "5 eV": 8.0}, "plasmonic_quality_−ε1/ε2_at_633_nm": 0.19, "colour_CIELAB": {"L*": 79, "a*": 2, "b*": 1, "C*": 2}, "sunlight_absorbed_by_an_opaque_piece_percent": 42, "daylight_through_a_10_nm_film_percent": 24, "width_of_hyperbolic_range_eV": 0.0, "absorption_of_a_small_sphere_in_water_um2_per_um3": {"400 to 700 nm": 16, "700 to 1350 nm": 4.7}, "mean_interband_ε2_from_800_to_2500_nm": 36}, "structure": {"cell": {"a": 7.826, "c": 4.951}, "sites": [["La", "4g", 0.1709, 0.6709, 0], ["In", "2b", 0, 0, 0.5], ["In", "4h", 0.3687, 0.8687, 0.5]], "relaxed_in": "r²SCAN", "starting_structure": "a calculated one from the Alexandria database"}, "ground_state": {"method": "r²SCAN", "program": "dft", "energy_above_hull_meV_per_atom": 32, "magnetic_order": "none"}, "notes_on_the_results": {"notes": ["The mean ε₁ first rises through zero at 0.41 eV, but with an ε₂ of 39 that is too damped to count as a plasmon. The lowest zero that is sharp, or has little loss, is the plasmon at 11.54 eV.", "Up to 8 eV, the mean ε₂ of the transitions between bands has a local peak of 40 at 0.9 eV. It is already over 1 at 0.3 eV, the lowest energy that is looked at, so no onset is given. A clear window, in which it stays under 1 just above the plasmon, is looked for only where the plasmon lies under 5 eV.", "At 633 nm, by axis, ε is −6.6 + 29i across c and −0.73 + 14i along c. Depending on the polarisation, it reflects 64% across c and 48% along c, a contrast of 15 points by the unrounded values.", "The absorption of a small sphere of it in water has no strong, clear peak between 0.5 and 5 eV, but rises to 73 μm² per μm³ by 5 eV. The sphere's plasmon needs ε₁ near −3.5 and a small ε₂.", "From 2.06 eV to 5.00 eV, ε₁ is negative for one polarisation and positive for another, and that is the widest of several such stretches. But to count as hyperbolic it has to be larger in size than ε₂ in both, and no such range is 0.05 eV wide. Within that stretch it comes nearest at 2.40 eV, where ε is −6.7 + 18i across c and 4.3 + 12i along c."]}, "run_times": {"this_property": ["r²SCAN single point with independent-particle optics (10 atoms, 192 k-points, 96-point k-mesh for the optics, 192 bands, k·p interpolation between the k-points): 79 s on 4 vCPUs (AMD EPYC)."]}}